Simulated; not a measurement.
{"formula": "Sc2RuAu", "space_group": "P4/mmm", "property": "electric field gradients and quadrupole couplings", "method": {"name": "r²SCAN", "program": "dft", "known_error": "These runs use's own PAW data, which differ from the ground state's."}, "notes": ["The gradients are for atoms at rest. Vzz is the tensor's principal value of largest size. A coupling is the size of eQVzz/h, for the isotope's tabulated quadrupole moment Q (Stone, IAEA, INDC(NDS)-0833, 2021).", "Spin–orbit coupling is left out, which can move the gradients at and beside Au. In our tests it moved some heavy elements' by next to nothing, and Bi's in Bi₂Se₃ by over half."], "caution": "Some of these results are doubtful; see the notes after them.", "structure": {"cell": {"a": 4.59, "c": 3.357}, "sites": [["Sc", "2e", 0, 0.5, 0.5], ["Ru", "1a", 0, 0, 0], ["Au", "1c", 0.5, 0.5, 0]], "relaxed_in": "r²SCAN", "starting_structure": "a calculated one from the Alexandria database"}, "values": {"sites": {"Sc": {"Vzz_1e21_V_per_m2": 1.34, "asymmetry": 0.56, "isotope": "45Sc", "quadrupole_coupling_size_MHz": 7.11, "highest_NQR_line_MHz": 1.47}, "Ru": {"Vzz_1e21_V_per_m2": -7.43, "asymmetry": 0.0, "isotope": "101Ru", "quadrupole_coupling_size_MHz": 82.6, "highest_NQR_line_MHz": 24.8}, "Au": {"Vzz_1e21_V_per_m2": 8.72, "asymmetry": 0.0, "Vzz_axis": "along c", "isotope": "197Au", "quadrupole_coupling_size_MHz": 115, "highest_NQR_line_MHz": 57.7}}}, "ground_state": {"method": "r²SCAN", "program": "dft", "energy_above_hull_meV_per_atom": 71, "magnetic_order": "none"}, "notes_on_the_results": {"notes": ["By Löwdin's projections in the DFT code, Au's d orbitals hold 9.55 electrons, and dxy + dx²−y² − (dxz + dyz)/2 − dz² is −0.02, with z along the axis of Vzz. These counts move charge from anions to cations, so they compare only between sites with like neighbours, and to about 0.03 electron. A positive imbalance makes Vzz more positive, but uneven p orbitals, which aren't counted, often outweigh it.", "The gradient at Au is less sure than the known error says. Those of linear gold(I) were 11 to 38% too small, and those of square-planar gold(III) up to 1.9 mm/s off, most of all where the measured one is near zero.", "At Sc and Ru, a coarser mesh of k-points may change the gradient by up to a quarter, or by 0.04 × 10²¹ V/m² where it is small.", "The remaining notes are on the crystal's structure and ground state.", "The crystal lies 71 meV per atom above another structure of this formula, one from Alexandria in space group P4/mmm too but with its atoms arranged differently."]}, "run_times": {"this_property": ["r²SCAN single point with electric field gradients (4 atoms, 13,872 k-points): 1.9 min on 4 vCPUs (Intel Xeon).", "r²SCAN single point with electric field gradients on a coarser k-mesh as a check (4 atoms, 5,408 k-points): 32 s on 4 vCPUs (Intel Xeon).", "r²SCAN single point (4 atoms, 2,800 k-points): 45 s on 4 vCPUs (Intel Xeon).", "Together these used 13 vCPU-minutes."]}}